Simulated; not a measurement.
{"step": "Si3H8* → SiH3SiHSiH3* + H*", "face": "TiSi(210)", "about": "Part of a network of reactions for the thermal atomic layer deposition of TiSi on itself. The slab was cut from the crystal at rev-vdW-DF2's lattice (a = 6.520, b = 3.632, c = 4.994 Å), and is 8.2 Å thick, with its lowest 56% of atoms held and Si outermost. In rev-vdW-DF2 it had the lowest surface energy of 38 endings of 9 low-index faces that aren't polar, each in its smallest cell, at chemical potentials midway between those of the film's equilibria with its two neighbouring solids. In rev-vdW-DF2's tests of this slab with Cl, CO and an adatom, a finer k-mesh than the energies' moved an energy of adsorption by up to 0.005 eV (0.3%), a wider cell (where the site was the same) by 0.006 eV (0.4%), and more held layers by 0.03 eV (1.6%), where the percentages are of those energies' mean size.", "method": "Plane-wave PAW DFT in our DFT code. rev-vdW-DF2 made the structures and vibrations, from starts that learned potentials proposed, and r²SCAN+rVV10, optB88-vdW and RPBE are single points on those structures. optB88-vdW is close kin to rev-vdW-DF2, so their agreement shows little, and RPBE has no dispersion, so it binds large fragments too weakly. A star marks what is adsorbed. Each fragment is alone in its cell on a clean face, where a film that grows is crowded and rough. Energies are electronic, with no zero-point energy unless they say so. The slab is Ti32Si32, with its lowest 36 atoms held, in a cell of 0.97 nm² by 25 Å, with a dipole correction. Its k-mesh is 2×2 shifted for structures and 3×3 shifted for energies, which are extrapolated from a Gaussian smearing of 0.2 eV. Each energy had a search for lower electronic states. rev-vdW-DF2's also tested for a magnet, and the other methods have spin only where it found one. Wavenumbers are with the slab held still, so by the reduced mass the stretch of a bond to one of its atoms is too low, by up to about half where that atom is much the lighter. Reactants and products are each at their lowest found, and apart, from runs that aren't among those timed here. For a metal complex that any cycle doses, a whole silane, H2, O2, O3 and N2O, that is only among the forms in which it lands from the gas. Free molecules and solids were relaxed in rev-vdW-DF2 too, in cells and meshes of their own, and each method has one cutoff for them and the slab. Atoms count as bonded within 1.22 times the sum of their covalent radii plus 0.1 Å, and hollows of different stacking aren't told apart.", "search": "The learned potential PET-MAD began 18 scans and 40 guesses with the bonds half made, and refined the lowest, which it also tried at 24 other places. Another learned potential climbed from 32 copies of the lowest tops. DFT tried 3 of the lowest paths, and a lower one may exist. Moves between sites and conformers are taken to be faster than the step. One calculator jumped between all these structures, which is the likely cause of any warning on its trajectory's energy.", "known_errors": ["Against 15 barriers of small molecules on Ru, Rh, Ir and NiAl, derived from measurements (three are those of functionals that match molecular beams, one of them RPBE), the mean absolute error was 0.41 eV (46% of the mean size) in rev-vdW-DF2, 0.50 (55%) in r²SCAN+rVV10, 0.35 (39%) in optB88-vdW and 0.16 (18%) in RPBE. On average rev-vdW-DF2 put the 7 from the gas 0.56 eV (77%) too low, the 5 splittings on the surface 0.29 eV (31%) too low and the 3 recombinations 0.28 eV (22%) too high. In rev-vdW-DF2, 29 differences between them of over 0.2 eV (0.87 on average) were 58% off, and 86% had the right sign. So rev-vdW-DF2 missed our pass mark (0.2 eV and 25%, with differences under 50% off and 85% right in sign). RPBE met it. Trends between faces are barely tested. No measured case had a halogen, a precursor or a large ligand, or was on Mo or a silicide.", "A random 162 steps were searched again on PET-MAD alone, about three times as hard and from another seed. In rev-vdW-DF2 its top was over 0.1 eV lower (about 14% of a typical barrier) in 24, and that much higher in 11. Only 10 of the lower ones were converged saddles that lead to the products, and those were at most 0.5 eV lower.", "As a test of the program alone, VASP made r²SCAN+rVV10 single points on the same structures for 1099 steps of smaller fragments without spin. Its barriers differed from our DFT code's by a mean 0.004 eV (0.6% of their mean size), and by at most 0.03."], "outcome": "The top is a saddle that was converged on DFT's forces, with a negative curvature along its mode. DFT relaxations from its two sides gave the structures before and after it. Those could stop at 0.05 eV/Å, so either may be a shelf and no true minimum.", "top_above_the_reactants_eV": {"rev-vdW-DF2": 0.51, "r²SCAN+rVV10": 0.6, "optB88-vdW": 0.67, "RPBE": 0.63, "range": "0.16 eV, 27% of their mean size (0.16 eV without RPBE)"}, "top_above_the_free_molecule_eV": {"rev-vdW-DF2": -1.9, "r²SCAN+rVV10": -1.84, "optB88-vdW": -1.56, "RPBE": -0.31, "range": "1.59 eV, 113% of their mean size (0.34 eV without RPBE)", "signs": "agree"}, "rates": {"about": "By transition-state theory, at kT/h over the highest in free energy of the top and the two sides, with no tunnelling, diffusion or count of equivalent paths. Where two fragments meet, a constant is per site, and is to be multiplied by both coverages. The adsorbate's atoms vibrate harmonically on a rigid slab, with imaginary modes and those under 50 cm⁻¹ raised to that, which understates the entropy of what is loosely bound.", "°C": [200, 300, 400], "forward": {"rev-vdW-DF2_zero_point_change_to_the_top_eV": -0.14, "rev-vdW-DF2_prefactor_over_the_top_at_300_°C_per_s": "8.7e+12", "log10_rate_constant_per_s": {"rev-vdW-DF2": [8.9, 9.6, 10.2], "r²SCAN+rVV10": [7.9, 8.9, 9.5], "optB88-vdW": [7.2, 8.3, 9.0], "RPBE": [7.7, 8.7, 9.4], "range": [1.7, 1.3, 1.2], "range_without_RPBE": [1.7, 1.3, 1.2]}}, "backward": {"rev-vdW-DF2_zero_point_change_to_the_top_eV": -0.09, "rev-vdW-DF2_prefactor_over_the_top_at_300_°C_per_s": "2.4e+13", "log10_rate_constant_per_s": {"rev-vdW-DF2": [4.3, 6.0, 7.1], "r²SCAN+rVV10": [2.7, 4.6, 6.0], "optB88-vdW": [4.1, 5.8, 7.0], "RPBE": [4.3, 6.0, 7.2], "range": [1.6, 1.4, 1.2], "range_without_RPBE": [1.6, 1.4, 1.1]}}, "from_the_gas": {"about": "Of an ideal gas that is trapped at every collision, and then either leaves or takes this step, on 15 sites a nm².", "collisions_per_site_and_s_at_10_Pa": [8400.0, 7600.0, 7000.0], "log10_chance_per_collision": {"rev-vdW-DF2": [0.0, 0.0, 0.0], "r²SCAN+rVV10": [0.0, 0.0, 0.0], "optB88-vdW": [0.0, 0.0, 0.0], "RPBE": [-2.5, -3.1, -3.6], "range": [2.5, 3.1, 3.6], "range_without_RPBE": [0.0, 0.0, 0.0]}}}, "in_rev-vdW-DF2": {"apart": {"Si3H8*": "Si to 1 Si and 2 Ti (×2); H to 1 Ti (×3); Si to 1 Ti", "H*": "H to 1 Si and 2 Ti", "SiH3SiHSiH3*": "Si to 2 Ti; H to 1 Ti (×2); Si to 1 Si and 2 Ti (×2)"}, "along_the_path": {"before": {"eV_against_the_top_on_the_structures_mesh": -0.51, "parting_Si5–H7_Å": 1.62, "bonded": "Si to 1 Si and 2 Ti (×3); H to 1 Ti (×4)"}, "top": {"eV_against_the_top_on_the_structures_mesh": 0.0, "parting_Si5–H7_Å": 2.4, "bonded": "Si to 1 Si and 2 Ti (×3); H to 1 Ti (×4)"}, "after": {"eV_against_the_top_on_the_structures_mesh": -0.73, "parting_Si5–H7_Å": 3.54, "bonded": "Si to 1 Si and 2 Ti (×2); H to 1 Ti (×2); H to 1 Si and 2 Ti; Si to 2 Ti"}}, "at_the_top": {"bonds_to_the_slab_Å": {"Si1–Ti(s)": [2.69, 2.74], "Si1–Si(s)": [2.84], "H4–Ti(s)": [1.87], "Si5–Ti(s)": [2.58, 2.73], "Si5–Si(s)": [2.78], "H7–Ti(s)": [1.83], "Si8–Si(s)": [2.72], "Si8–Ti(s)": [2.8, 2.83], "H9–Ti(s)": [1.87], "H11–Ti(s)": [1.9]}, "own_bonds_Å": {"Si1–H2": 1.51, "Si1–H3": 1.51, "Si1–H4": 1.64, "Si1–Si5": 2.69, "Si5–H6": 1.51, "Si5–Si8": 2.44, "Si8–H9": 1.62, "Si8–H10": 1.51, "Si8–H11": 1.61}, "bader_charge_e": -1.31, "bader_charges_e": {"Si1": 1.49, "Si5": 0.48, "Si8": 1.49}, "work_function_eV": {"clean": 4.59, "with_it": 4.92}, "d_band_centre_of_the_bonded_atoms_when_clean_eV": 1.04, "largest_move_of_a_slab_atom_Å": 0.23, "wavenumbers_cm-1": "679i 100 113 156 168 181 231 233 281 330 407 418 454 482 529 553 603 608 643 647 775 897 1195 1257 1270 1388 1463 1491 1523 2028 2043 2053 2059", "structure_Å": "Si1 0.00 0.00 1.68; H2 0.30 1.06 2.72; H3 -0.22 -1.26 2.48; H4 -1.58 0.37 1.53; Si5 2.67 0.16 1.48; H6 2.72 -0.52 2.83; H7 5.05 0.20 1.17; Si8 3.38 2.48 1.59; H9 4.92 2.66 1.11; H10 3.79 2.84 3.00; H11 2.36 3.73 1.53; Ti(s) 1.16 -0.44 -0.70; Ti(s) -1.72 0.81 -0.29; Si(s) 0.41 2.17 -0.10; Si(s) 2.63 1.62 -0.88; Ti(s) 4.33 -0.26 -0.45; Ti(s) 4.88 2.83 -0.75; Ti(s) 2.09 4.13 -0.31"}}, "doubts": ["Some of these results are doubtful; see the notes after them."], "notes_on_the_results": {"doubts": ["On PET-MAD the molecule broke as it landed in 12 of 112 tries, so it probably also has a faster way to split than this one."]}, "run_times": ["a search for a fragment's poses with the learned potential PET-MAD (75 atoms): 901 s on 16 vCPUs (AMD EPYC).", "a search for a step's saddles with the learned potential PET-MAD (75 atoms): 766 s on 16 vCPUs (Intel Xeon).", "rev-vdW-DF2 search for a saddle and its ends in our DFT code, with the learned potential PET-MAD choosing the steps, 2 runs (75 atoms): 166 to 1,003 s each on 16 vCPUs (AMD EPYC, Intel Xeon).", "rev-vdW-DF2 relaxation of a slab in our DFT code (64 atoms): 52 s on 16 vCPUs (Intel Xeon).", "rev-vdW-DF2 single point on a slab in our DFT code, with a search for lower electronic states, 3 runs (64 to 75 atoms): 60 to 227 s each on 16 vCPUs (AMD EPYC, Intel Xeon).", "r²SCAN+rVV10 single point on a slab in our DFT code, with a search for lower electronic states, 2 runs (64 to 75 atoms): 192 to 346 s each on 16 vCPUs (Intel Xeon).", "optB88-vdW single point on a slab in our DFT code, with a search for lower electronic states, 2 runs (64 to 75 atoms): 56 to 72 s each on 16 vCPUs (Intel Xeon).", "RPBE single point on a slab in our DFT code, with a search for lower electronic states, 2 runs (64 to 75 atoms): 32 to 63 s each on 16 vCPUs (Intel Xeon).", "searches for saddles and their ends with a learned potential, and not DFT (75 atoms): 19 s on one shared H100.", "rev-vdW-DF2 force constants of an adsorbate by finite differences in our DFT code, 2 runs (75 atoms): 334 to 400 s each on 16 vCPUs (Intel Xeon)."]}